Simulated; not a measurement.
{"formula": "Ba3Al4O9", "space_group": "P-1", "property": "point defect", "of": {"defect": "interstitial Al"}, "method": {"name": "r²SCAN supercell at one k-point, searched from several starting structures in PBEsol, relaxed in VASP, given its energies by single points in our DFT code, corrected for its size, and set against HSE06's band edges", "program": "VASP 6.6.1 for the supercells' structures, with our DFT code for their energies, our DFT code for the band edges and the permittivity, and pydefect 0.10.1 for the correction", "known_error": "This sort of defect wasn't checked systematically, but donors' levels deeper than 0.1 eV were 0.4 eV from measured ones on average, and anion vacancies' 0.6 eV; formation energies were 0.5 eV off for Schottky and Frenkel pairs, nearly all in halides, and a like calculation of neutral oxygen vacancies was 0.8 eV off. All those tests but the oxygen vacancies' had VASP's energies for the supercells, and not our DFT code's. The cells weren't relaxed again in our DFT code, which would usually change the energies only slightly. A capture's relaxation and emission peak are more sensitive to that."}, "notes": ["Charges from +3 to +1 were calculated, in a supercell of 96 atoms whose images lie 12.1 Å apart. There, at one mean-value k-point, away from Γ, VASP relaxed nine defect structures with PBEsol, and then, with r²SCAN, the best at each charge that the defect held. A relaxation stops, often at its first step in the second functional, once it is predicted to gain under 4 meV more in the first or 8 meV in the second, and that gain is counted. One that runs out of steps may have up to 50 meV left. The size correction (after Kumagai and Oba) uses a static permittivity of 8.7 to 10.1 by axis.", "The remaining notes are on the crystal's structure and ground state.", "The gap in r²SCAN is typically 20 to 30% too narrow, by our tests."], "caution": "Some of these results are doubtful; see the notes after them.", "values": {"host_band_gap_eV": 5.42, "stable_charges": [3, 2, 1, 0], "further_charges_may_be_stable": true, "transition_levels": [{"charges": "+3/+2", "above_valence_band_eV": 2.25, "below_conduction_band_eV": 3.17}, {"charges": "+2/+1", "above_valence_band_eV": 3.23, "below_conduction_band_eV": 2.19}, {"charges": "+1/0", "above_valence_band_eV": null, "below_conduction_band_eV": null}], "formation_energy_with_fermi_level_at_valence_band_top_eV": {"+3": -7.06, "+2": -4.81, "+1": -1.58, "0": null}, "formation_energy_with_fermi_level_in_mid_gap_eV": 0.61, "growth_for_these_energies": {"favours_the_defect": "most", "chemical_potentials_from_elements_at_0_K_eV": {"Al": -0.36}, "in_equilibrium_with": ["solid BaAl₂O₄ from the Materials Project", "solid Ba₇Al₁₀ from the Materials Project"]}, "opposite_growth": {"chemical_potentials_from_elements_at_0_K_eV": {"Al": -7.18}, "in_equilibrium_with": ["O₂ gas at 1000 K and 1 bar", "solid Ba₄Al₂O₇ from the Materials Project"], "adds_to_formation_energy_eV": 6.82}, "unpaired_electrons": {"+3": 0, "+2": 1, "+1": 0}}, "structure": {"cell": {"a": 6.934, "b": 8.154, "c": 9.764, "alpha": 85.05, "beta": 73.61, "gamma": 73.7}, "sites": [["Ba", "2i", 0.0485, 0.0545, 0.1945], ["Ba", "2i", 0.1764, 0.5607, 0.1523], ["Ba", "2i", 0.3032, 0.2176, 0.4627], ["Al", "2i", 0.2607, 0.7221, 0.433], ["Al", "2i", 0.3338, 0.5581, 0.7323], ["Al", "2i", 0.414, 0.1848, 0.8057], ["Al", "2i", 0.4339, 0.8225, 0.9112], ["O", "2i", 0.0386, 0.7902, 0.371], ["O", "2i", 0.2044, 0.6995, 0.6196], ["O", "2i", 0.2317, 0.382, 0.7913], ["O", "2i", 0.2809, 0.0292, 0.8796], ["O", "2i", 0.2953, 0.6813, 0.8825], ["O", "2i", 0.3101, 0.2308, 0.1939], ["O", "2i", 0.3985, 0.5183, 0.3546], ["O", "2i", 0.4162, 0.7982, 0.0947], ["O", "2i", 0.4236, 0.8656, 0.3731]], "relaxed_in": "r²SCAN", "starting_structure": "a guess, made by putting other elements into another crystal's structure, and relaxing or resizing it with learned potentials"}, "ground_state": {"method": "r²SCAN", "program": "our DFT code", "energy_above_hull_meV_per_atom": 0, "magnetic_order": "none"}, "notes_on_the_results": {"notes": ["Aligned by the mean electrostatic potential, HSE06's valence-band top lies 0.78 eV below r²SCAN's, and its conduction-band bottom 0.24 eV above r²SCAN's, whose gap is 4.40 eV with the supercell's settings. Unless it is said below, a deep level stays put while those edges move, so its depth changes by that edge's shift.", "The formation energies and levels are from single points in our DFT code with r²SCAN, at the same k-point, on the structures that VASP relaxed: the perfect cell's and the defect's at charges of +3, +2 and +1. The elements' energies are our DFT code's too, as the chemical potentials are. The structures, the spins, the orbitals that decide which states count, the band masses and the relaxation that follows a capture are VASP's. So are r²SCAN's own gap and band edges above, and the energy by which the perfect crystal traps a carrier, which therefore compares only roughly with the energies here.", "The level (+1/0) isn't settled: at a charge of 0, its electron might trap itself in so polar a crystal, and no distortion that would trap it was calculated. It isn't known whether the defect can turn negative.", "At a charge of +3, it has 4 O at 1.69 to 1.91 Å, and one O atom has moved 0.8 Å towards it. At a charge of +2, with one unpaired electron and 43% of the atoms' spin on one Al, it has 4 O at 1.73 to 1.88 Å, and one Al atom has moved 1.3 Å away from it. At a charge of +1, it has 3 O at 1.76 to 1.93 Å, and one Al atom has moved 1.5 Å away from it.", "From its element at 0 K, whatever else that would form, it costs 0.36 eV less.", "No figures are given for its capture of an electron at a charge of +3, since its two charges' structures may be different orientations of the defect.", "These further numbers aren't settled. With a calculated band mass of 0.45 free-electron masses, a hydrogen-like model would bind the electron at a charge of 0 by roughly 0.073 eV.", "These numbers aren't settled, and are only for information. With the Fermi level at the valence-band top, the formation energy came out at 3.77 eV or less at a charge of 0. A bound isn't a run's energy, but that of the next charge with a weakly bound carrier added.", "O₂ is taken as no richer than at 1000 K and 1 bar, and all else is at 0 K. With the Fermi level less than 2.40 eV above the valence-band top its energy is below zero, so it would form until it had pushed the Fermi level back.", "The size correction reaches 2.0 eV, so the energy at a charge of +3 is less sure. Each charge's spin was chosen at a k-point that splits degenerate levels, and in PBEsol unless another came close there, so a higher one may be the true one. Only its likeliest places were calculated, so a lower one may have been missed. Only the nearest neighbours are listed, so longer bonds may be left out. HSE06 often makes so wide a gap too narrow, by a few tenths of an eV or, in the widest, by over 2 eV, so levels may lie further from one edge or both than is given, and one just inside the true gap may be missed. The edges' error also passes into the formation energies of charged states, and of those with a shallow or localised carrier."]}, "run_times": {"this_property": ["Our DFT code, r²SCAN single point (32 atoms, 24 k-points): 9 s on 16 vCPUs (AMD EPYC).", "Our DFT code, r²SCAN single point, 4 runs (1 k-point): from 34 s (97 atoms, charged cell) to 2.0 min (97 atoms, spin-polarised, charged cell) on 4 vCPUs (Intel Xeon), summing to 3.9 min.", "Our DFT code, HSE06 single point with band energies (32 atoms, 12 k-points, bands at 1 k-point): 2.8 min on 16 vCPUs (AMD EPYC).", "Our DFT code, r²SCAN single point with band energies (32 atoms, 48 k-points, bands at 4 k-points): 15 s on 16 vCPUs (AMD EPYC).", "Our DFT code, r²SCAN DFPT Γ-point phonons, permittivity and Born charges with their ground state (32 atoms, 24 k-points, further k-points of its own for the field's response): 89 s on 16 vCPUs (AMD EPYC).", "pydefect, finite-size charge corrections, 16 runs: 2 to 5 s each on 4 vCPUs (AMD EPYC), summing to 40 s.", "Its runs, timed or not, include those on the perfect crystal, and any on an element, but not those behind its hull of competing phases."]}}